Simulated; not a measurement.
{"formula": "Zr5FePt2", "space_group": "Pbam", "property": "orbital make-up of the electronic states", "method": {"name": "r²SCAN, with Löwdin's projections of the states", "program": "our DFT code", "known_error": "In our tests on 61 crystals, our DFT code and VASP agreed within 0.05 eV on a centre and 1 point on a share nine times in ten, but another choice of orbitals often changes a share by 10 to 60% of itself, and typically moves a centre by 0.1 eV, or by 0.3 for an early metal's d and 0.7 for a metal's p."}, "notes": ["Our DFT code projects the states on free atoms' orbitals, made orthogonal by Löwdin's method, and our own script averages over energy, so counts and shares are approximate.", "A shell's centre is the mean energy of the middle 80% of its filled states, over all its element's atoms, and its marks are the means around their 10% and 90% points. Its count includes its share of the bonds, so a formally empty shell has one too.", "Energies are from the Fermi level, and states are counted down to −12 eV, or −17 for Zr 4d. A shell may have gaps between its marks, so its centre is a mean and needn't be a level. Weight in a distant band can pull a mark far out, and the centre too.", "Densities of states are of both spins, and are converged to about 5%, except beside narrow peaks and in dips. Those at the Fermi level are averaged over about 0.1 eV, so beside a steep edge they take in its tail.", "The rest of the states lies in shells that aren't named, such as most elements' outer s, or in no orbital, as between the atoms. Most metals' empty p shells aren't projected on, so their neighbours' counts and shares take in part of that weight.", "These states are calculated without spin–orbit coupling, which would split Pt 5d.", "The remaining notes are on the crystal's structure and ground state.", "r²SCAN puts the magnetic metals Cr, Fe and Co too low in energy beside many of their compounds, so one that has been made can seem unstable, most of all where that element is among its competing phases."], "values": {"filled_shells": {"Zr 4d": {"electrons_per_atom": 3.0, "centre_eV": -2.13, "lower_mark_eV": -4.6, "upper_mark_eV": -0.3}, "Fe 3d": {"electrons_per_atom": 7.0, "centre_eV": -2.08, "lower_mark_eV": -2.7, "upper_mark_eV": -1.3}, "Pt 5d": {"electrons_per_atom": 8.8, "centre_eV": -4.02, "lower_mark_eV": -4.8, "upper_mark_eV": -2.7}}, "states_at_the_fermi_level_per_eV_per_atom": 0.96, "mean_states_per_eV_per_atom_in_ranges_from_the_fermi_level": {"−1.5 to 0 eV": 0.79, "−0.3 to 0 eV": 0.78, "0 to 0.3 eV": 0.89, "0 to 1.5 eV": 0.93}, "shares_at_the_fermi_level_percent": {"Zr 4d": 72, "Pt 5d": 6, "Fe 3d": 4, "the rest": 18}, "states_at_the_fermi_level_per_eV_per_atom_of_its_element": {"Zr 4d": 1.1, "Fe 3d": 0.29, "Pt 5d": 0.23}}, "structure": {"cell": {"a": 7.293, "b": 10.25, "c": 4.231}, "sites": [["Zr", "2a", 0, 0, 0], ["Zr", "4g", 0.1441, 0.2999, 0], ["Zr", "4h", 0.1806, 0.5824, 0.5], ["Fe", "2c", 0, 0.5, 0], ["Pt", "4h", 0.064, 0.8368, 0.5]], "relaxed_in": "r²SCAN", "starting_structure": "a calculated one from the Alexandria database"}, "ground_state": {"method": "r²SCAN", "program": "our DFT code", "energy_above_hull_meV_per_atom": 80, "magnetic_order": "none"}, "notes_on_the_results": {"notes": ["Within 1.5 eV of the Fermi level the density of states, per eV and atom and averaged over about 0.1 eV, is highest (1.22) at the upper end of that range. Within 1.5 eV of the Fermi level it is lowest (0.53) at −1.30 eV."]}, "run_times": {"this_property": ["Our DFT code, r²SCAN single point with density of states (16 atoms, 180 k-points, 1,008-point k-mesh for the density of states): 41 s on 16 vCPUs (AMD EPYC)."]}}